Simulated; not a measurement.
{"formula": "Y2Ge2O7", "space_group": "C2/m", "property": "orbital make-up of the electronic states", "method": {"name": "r²SCAN, with Löwdin's projections of the states", "program": "our DFT code", "known_error": "In our tests on 61 crystals, our DFT code and VASP agreed within 0.05 eV on a centre and 1 point on a share nine times in ten, but another choice of orbitals often changes a share by 10 to 60% of itself, and typically moves a centre by 0.1 eV, or by 0.3 for an early metal's d and 0.7 for a metal's p."}, "notes": ["Our DFT code projects the states on free atoms' orbitals, made orthogonal by Löwdin's method, and our own script averages over energy, so counts and shares are approximate.", "A shell's centre is the mean energy of the middle 80% of its filled states, over all its element's atoms, and its marks are the means around their 10% and 90% points. Its count includes its share of the bonds, so a formally empty shell has one too.", "What a shell has below the lowest energy that is counted, as in the 2s bands of N, O and F, is left out, so its count can be short.", "Energies are from the valence-band top, and states are counted down to −12 eV, or −17 for Ge 4s. A shell may have gaps between its marks, so its centre is a mean and needn't be a level. Weight in a distant band can pull a mark far out, and the centre too.", "The shares of the highest filled and the lowest empty state are means over any states that are degenerate with them. Those within 0.3 eV can differ, since a flatter band nearby can outweigh that state.", "The d shell of Y is wide enough to take in part of the neighbours' states, so its weight in the filled states can be too high.", "The remaining notes are on the crystal's structure and ground state.", "The gap in r²SCAN is typically 20 to 30% too narrow, by our tests."], "caution": "Some of these results are doubtful; see the notes after them.", "structure": {"cell": {"a": 7.004, "b": 9.136, "c": 4.956, "beta": 102.1}, "sites": [["Y", "4g", 0, 0.3058, 0], ["Ge", "4i", 0.2286, 0, 0.4104], ["O", "2c", 0, 0, 0.5], ["O", "4i", 0.3972, 0, 0.7241], ["O", "8j", 0.2399, 0.1578, 0.2139]], "relaxed_in": "r²SCAN", "starting_structure": "a calculated one from the Alexandria database"}, "values": {"filled_shells": {"Y 4d": {"electrons_per_atom": 1.1, "centre_eV": -2.29, "lower_mark_eV": -4.5, "upper_mark_eV": -0.8}, "Ge 4s": {"electrons_per_atom": 0.5, "centre_eV": -6.66, "lower_mark_eV": -8.2, "upper_mark_eV": -5.0}, "Ge 4p": {"electrons_per_atom": 1.0, "centre_eV": -3.56, "lower_mark_eV": -4.9, "upper_mark_eV": -2.2}, "O 2p": {"electrons_per_atom": 5.0, "centre_eV": -1.77, "lower_mark_eV": -4.6, "upper_mark_eV": -0.4}}, "shares_within_0.3_eV_of_the_valence_band_top_percent": {"O 2p": 97, "Y 4d": 1, "the rest": 1}, "shares_within_0.3_eV_of_the_conduction_band_bottom_percent": {"Ge 4s": 18, "O 2p": 9, "Ge 4p": 3, "Y 4d": 1, "the rest": 69}, "shares_of_the_highest_filled_state_percent": {"O 2p": 98, "Y 4d": 1, "the rest": 1}, "shares_of_the_lowest_empty_state_percent": {"Ge 4s": 17, "O 2p": 7, "Ge 4p": 2, "Y 4d": 1, "the rest": 73}}, "ground_state": {"method": "r²SCAN", "program": "our DFT code", "energy_above_hull_meV_per_atom": 23, "magnetic_order": "none"}, "notes_on_the_results": {"notes": ["The rest of the states lies in shells that aren't named, such as most elements' outer s, or in no orbital, as between the atoms. At the conduction-band bottom it is so large that the named shells are a poor description. Most metals' empty p shells aren't projected on, so their neighbours' counts and shares take in part of that weight.", "The remaining notes are on the crystal's structure and ground state.", "The crystal lies 23 meV per atom above another structure of this formula, one from the Materials Project in space group Fd-3m.", "Another structure of this formula, a measured one (COD 2016209) in space group P4_32_12, lies 14 meV per atom below the crystal."]}, "run_times": {"this_property": ["Our DFT code, r²SCAN single point with density of states (11 atoms, 5×5×5 k-mesh, 1,200-point k-mesh for the density of states): 27 s on 16 vCPUs (Intel Xeon)."]}}